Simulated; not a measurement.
{"formula": "Sr9Cu2Zn4O14", "space_group": "C2/m", "property": "point defect", "of": {"defect": "O vacancy", "site": ["O", "4i", 0.0811, 0, 0.5906]}, "method": {"name": "r²SCAN supercell at one k-point, searched from several starting structures in PBEsol, corrected for its size, and set against HSE06's band edges", "program": "VASP 6.6.1, with our DFT code for the band edges and the permittivity, and pydefect 0.10.1 for the correction", "known_error": "Seven anion vacancies' levels were 0.6 eV from measured ones on average; formation energies were 0.5 eV off for Schottky and Frenkel pairs, nearly all in halides, and a like calculation of neutral oxygen vacancies was 0.8 eV off."}, "notes": ["The remaining notes are on the crystal's structure and ground state.", "r²SCAN binds monovalent Cu in oxides too weakly against divalent Cu and the metal, by about 0.1 eV for each Cu atom in our test against measurement. So it makes Cu₂O unstable against CuO and Cu, though the real one is stable.", "r²SCAN puts Cu's and Ag's filled d levels too high, so such a compound's gap is typically 0.8 to 1.5 eV too narrow, and can close."], "values": {"host_band_gap_eV": 3.63, "stable_charges": [2, 1, 0, -1], "transition_levels": [{"charges": "+2/+1", "above_valence_band_eV": 1.79, "below_conduction_band_eV": 1.84}, {"charges": "+1/0", "above_valence_band_eV": 2.07, "below_conduction_band_eV": 1.56}, {"charges": "0/-1", "above_valence_band_eV": 3.38, "below_conduction_band_eV": 0.26}], "formation_energy_with_fermi_level_at_valence_band_top_eV": {"+2": -1.3, "+1": 0.49, "0": 2.56, "-1": 5.94, "-2": 9.72}, "formation_energy_with_fermi_level_in_mid_gap_eV": 2.31, "growth_for_these_energies": {"favours_the_defect": "most", "chemical_potentials_from_elements_at_0_K_eV": {"O": -2.0}, "in_equilibrium_with": ["elemental Cu", "solid SrO from the Materials Project", "solid Sr₂CuO₃ from the Materials Project"]}, "unpaired_electrons": {"+2": 0, "+1": 1, "0": 0, "-1": 1}, "capture_of_a_carrier": {"charge_before": 2, "captures": "electron", "zero_phonon_line_eV": 1.84, "relaxation_energy_eV": 0.85, "mean_phonon_energy_meV": 35, "huang_rhys_factor": 24.5, "classical_barrier_to_nonradiative_capture_eV": 0.29, "emission_peak_if_radiative_eV": 0.99, "emission_width_at_300_K_eV": 0.53}}, "structure": {"cell": {"a": 22.109, "b": 3.614, "c": 11.298, "beta": 98.62}, "sites": [["Sr", "2a", 0, 0, 0], ["Sr", "4i", 0.0096, 0, 0.3087], ["Sr", "4i", 0.1866, 0, 0.3977], ["Sr", "4i", 0.1862, 0, 0.7251], ["Sr", "4i", 0.1934, 0, 0.0703], ["Cu", "4i", 0.3933, 0, 0.1238], ["Zn", "4i", 0.3899, 0, 0.7972], ["Zn", "4i", 0.3975, 0, 0.4616], ["O", "4i", 0.0811, 0, 0.5906], ["O", "4i", 0.0936, 0, 0.1437], ["O", "4i", 0.2974, 0, 0.7689], ["O", "4i", 0.3033, 0, 0.4297], ["O", "4i", 0.3095, 0, 0.0986], ["O", "4i", 0.4114, 0, 0.6355], ["O", "4i", 0.4748, 0, 0.1497]], "relaxed_in": "r²SCAN", "starting_structure": "a measured one from the Crystallography Open Database"}, "ground_state": {"method": "r²SCAN", "program": "our DFT code", "energy_above_hull_meV_per_atom": 2, "magnetic_order": "none"}, "notes_on_the_results": {"notes": ["Charges from +2 to −2 were calculated, in a supercell of 87 atoms whose images lie 10.8 Å apart. There, at one mean-value k-point, away from Γ, VASP relaxed 15 defect structures with PBEsol, and then, with r²SCAN, the best at each charge that the defect held. A relaxation stops, often at its first step in the second functional, once it is predicted to gain under 4 meV more in the first or 8 meV in the second, and that gain is counted. One that runs out of steps may have up to 50 meV left. The size correction (after Kumagai and Oba) uses a static permittivity of 12.0 to 13.2 by axis. Of three sites it is on the one that is lowest at a charge of +2, by 0.27 and 2.56 eV in PBEsol. Its other charges were started only there, and on another site its levels may differ. Of the seven sites that O has, only three were calculated.", "Aligned by the mean electrostatic potential, HSE06's valence-band top lies 1.03 eV below r²SCAN's, and its conduction-band bottom 0.26 eV above r²SCAN's, whose gap is 2.34 eV with the supercell's settings. Unless it is said below, a deep level stays put while those edges move, so its depth changes by that edge's shift.", "At a charge of +2, its 2 nearest Zn (at first 1.98 Å away) move about 0.45 Å outwards. At a charge of +1, with one unpaired electron and 59% of the atoms' spin on two Zn and four O, its 2 nearest Zn (at first 1.98 Å away) move about 0.2 Å outwards. At a charge of 0, its 2 nearest Zn (at first 1.98 Å away) move about 0.1 Å inwards. At a charge of −1, with one unpaired electron and 42% of the atoms' spin on two Zn, its 2 nearest Zn (at first 1.98 Å away) move about 0.15 Å inwards.", "These energies put the crystal 2 meV per atom above its competing phases of other formulas, which is within the functional's error, so it is taken as level with them, which narrows the chemical potentials' range or fixes them.", "At a charge of +2 the defect can capture an electron from the conduction-band bottom, which frees 1.84 eV. The atoms then move, by 4.1 amu^½ Å in mass-weighted distance, and give 0.85 eV to phonons, so the emission peaks at 0.99 eV. Of that relaxation, 0.31 eV is the correction for the cell's size, mostly for the ions' polarisation beyond it. The motion and its forces are only those within the cell. By the forces that set off that motion, the phonons' mean energy is 35 meV, and so the Huang–Rhys factor is 24. That makes the band 0.40 eV wide at half its height in the cold, and 0.53 eV at 300 K. The two states' parabolas cross 0.29 eV up, which is the classical barrier to capture without light. Any error in HSE06's gap passes into these energies. Stiff modes rule the phonons' mean energy, so the Huang–Rhys factor is a lower bound. In our tests in GaN, this method's emission peaks were 0.15 to 0.9 eV too low.", "O₂ is taken as no richer than at 1000 K and 1 bar, and all else is at 0 K. With the Fermi level less than 0.65 eV above the valence-band top its energy is below zero, so it would form until it had pushed the Fermi level back.", "At a charge of −2, where it isn't stable, the last carriers may be the band's own, which only so small a cell holds near the defect. The level (0/−1) lies inside r²SCAN's own conduction band, and would leave the gap if it moved with that edge to HSE06's. HSE06 often makes so wide a gap too narrow, by a few tenths of an eV or, in the widest, by over 2 eV, so levels may lie further from one edge or both than is given, and one just inside the true gap may be missed. The edges' error also passes into the formation energies of charged states, and of those with a shallow or localised carrier."]}, "run_times": {"this_property": ["Our DFT code, r²SCAN single point (29 atoms, 40 k-points): 28 s on 4 vCPUs (AMD EPYC).", "Our DFT code, HSE06 single point with band energies (29 atoms, 40 k-points, bands at 2 k-points): 4.3 min on 32 vCPUs (AMD EPYC).", "Our DFT code, r²SCAN single point with band energies (29 atoms, 60 k-points, bands at 4 k-points): 11 s on 16 vCPUs (AMD EPYC).", "Our DFT code, r²SCAN DFPT Γ-point phonons, permittivity and Born charges with their ground state (29 atoms, 40 k-points, further k-points of its own for the field's response): 3.1 min on 16 vCPUs (AMD EPYC).", "pydefect, finite-size charge corrections, 18 runs: 2 to 4 s each on 4 vCPUs, summing to 47 s.", "Its runs, timed or not, include those on the perfect crystal, and any on an element, but not those behind its hull of competing phases."]}}